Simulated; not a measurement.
{"formula": "V3S", "space_group": "P4_2/nbc", "property": "optical response and colour of a metal", "method": {"name": "r²SCAN", "program": "dft", "known_error": "In our tests on 21 metals, its reflectance near 633 nm missed the measured one by 4 percentage points in the median, but by 19 to 28 in copper, TiN and AuAl₂, and in an earlier test by 38 in VN."}, "notes": ["The spectrum is that of independent particles, without local fields or spin–orbit coupling. The free electrons' damping isn't calculated, but taken as 0.1 eV. The transitions between bands are smeared by 0.1 eV, and their lifetimes, which would smooth peaks and dips, are left out.", "A reflectance is a flat surface's at normal incidence, and the colour is that of its mirror reflection in daylight. They and ε are means over polarisations. The film is free-standing and has that mean ε, and the sunlight is AM1.5G. The sphere is far smaller than the wavelength, and a value for a range is a mean over photon energy.", "The lowest plasmon is taken as the first energy at which ε₁ rises through zero with an ε₂ under 2, or under 5 if that zero is sharp. The strongest peak of energy loss can lie far higher. Over 8 eV ε₁ often grazes zero, so the plasmon can be many eV wide, and another zero could have counted. Its energy hasn't been tested against measurement."], "structure": {"origin_choice": 2, "cell": {"a": 9.274, "c": 4.626}, "sites": [["V", "8h", 0.6027, 0.25, 0], ["V", "8j", 0.047, 0.047, 0.25], ["V", "8j", 0.6603, 0.6603, 0.25], ["S", "8i", 0.5409, 0.25, 0.5]], "relaxed_in": "r²SCAN", "starting_structure": "a guess, made by putting other elements into another crystal's structure, and relaxing or resizing it with learned potentials"}, "values": {"unscreened_plasma_energy_of_free_electrons_eV": 1.89, "least_unscreened_plasma_energy_over_polarisations_eV": 1.83, "polarisation_of_plasmon_and_onset": "none, as they are those of the mean ε", "lowest_plasmon_eV": 23.12, "interband_onset_eV": null, "reflectance_percent": {"450 nm": 57, "550 nm": 60, "633 nm": 59, "650 nm": 59}, "permittivity_at_633_nm": {"ε1": 1.5, "ε2": 30}, "interband_ε2": {"0.5 eV": 110, "0.75 eV": 76, "1 eV": 53, "1.25 eV": 42, "1.5 eV": 36, "2 eV": 30, "3 eV": 21, "5 eV": 9.0}, "colour_CIELAB": {"L*": 81, "a*": 0, "b*": 3, "C*": 3}, "sunlight_absorbed_by_an_opaque_piece_percent": 37, "daylight_through_a_10_nm_film_percent": 15, "width_of_hyperbolic_range_eV": 0.0, "absorption_of_a_small_sphere_in_water_um2_per_um3": {"400 to 700 nm": 11, "700 to 1350 nm": 3.7}, "mean_interband_ε2_from_800_to_2500_nm": 59}, "ground_state": {"method": "r²SCAN", "program": "dft", "energy_above_hull_meV_per_atom": 32, "magnetic_order": "none"}, "notes_on_the_results": {"notes": ["The free electrons' plasma energy is 1.89 eV (1.8 across c and 2.0 along c). The mean ε₁ first rises through zero at 1.73 eV, but with an ε₂ of 31 that is too damped to count as a plasmon. The lowest zero that is sharp, or has little loss, is the plasmon at 23.12 eV.", "The mean ε₂ of the transitions between bands is already over 1 at 0.3 eV, the lowest energy that is looked at, so no onset is given. A clear window, in which it stays under 1 just above the plasmon, is looked for only where the plasmon lies under 5 eV.", "The absorption of a small sphere of it in water has no strong, clear peak between 0.5 and 5 eV, but rises to 58 μm² per μm³ by 5 eV. The sphere's plasmon needs ε₁ near −3.5 and a small ε₂.", "From 6.85 eV to 7.82 eV, ε₁ is negative for one polarisation and positive for another, and that is the widest of several such stretches. But to count as hyperbolic it has to be larger in size than ε₂ in both, and no such range is 0.05 eV wide. Within that stretch it comes nearest at 6.95 eV, where ε is −0.30 + 4.3i across c and 0.30 + 4.2i along c.", "The remaining notes are on the crystal's structure and ground state.", "The crystal's relaxation began in space group P4_2/n with 32 atoms in the primitive cell, and ended within 0.03 Å of the higher symmetry of space group P4_2/nbc."]}, "run_times": {"this_property": ["r²SCAN single point with independent-particle optics (32 atoms, 160 k-points, 80-point k-mesh for the optics, 428 bands, k·p interpolation between the k-points): 2.6 min on 16 vCPUs (Intel Xeon)."]}}